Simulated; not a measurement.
{"formula": "La8As3Se4S", "space_group": "R-3m", "property": "optical response and colour of a metal", "method": {"name": "r²SCAN+rVV10", "program": "dft", "known_error": "In our tests on 21 metals, its reflectance near 633 nm missed the measured one by 4 percentage points in the median, but by 19 to 28 in copper, TiN and AuAl₂, and in an earlier test by 38 in VN."}, "notes": ["The spectrum is that of independent particles, without local fields or spin–orbit coupling. The free electrons' damping isn't calculated, but taken as 0.1 eV. The transitions between bands are smeared by 0.1 eV, and their lifetimes, which would smooth peaks and dips, are left out.", "A reflectance is a flat surface's at normal incidence, and the colour is that of its mirror reflection in daylight. They and ε are means over polarisations. The film is free-standing and has that mean ε, and the sunlight is AM1.5G. The sphere is far smaller than the wavelength, and a value for a range is a mean over photon energy. The dip is the lowest clear local minimum from 390 to 750 nm, and its place is only rough.", "r²SCAN+rVV10 misplaces the f levels of La, so the transitions from or to them are unreliable.", "The lowest plasmon is taken as the first energy at which ε₁ rises through zero with an ε₂ under 2, or under 5 if that zero is sharp. The strongest peak of energy loss can lie far higher."], "structure": {"cell": {"a": 8.599, "c": 21.188}, "sites": [["La", "6c", 0, 0, 0.2473], ["La", "18h", 0.1658, 0.8342, 0.5799], ["As", "9d", 0.5, 0, 0.5], ["Se", "3a", 0, 0, 0], ["Se", "9e", 0.5, 0, 0], ["S", "3b", 0, 0, 0.5]], "relaxed_in": "r²SCAN+rVV10", "starting_structure": "a calculated one from the Alexandria database"}, "values": {"unscreened_plasma_energy_of_free_electrons_eV": 3.91, "least_unscreened_plasma_energy_over_polarisations_eV": 3.65, "polarisation_of_plasmon_and_onset": "none, as they are those of the mean ε", "lowest_plasmon_eV": 1.63, "interband_onset_eV": null, "width_of_clear_window_above_plasmon_eV": 0.12, "reflectance_percent": {"450 nm": 25, "550 nm": 20, "633 nm": 10, "650 nm": 9}, "permittivity_at_633_nm": {"ε1": 3.2, "ε2": 1.4}, "dip_in_reflectance": {"wavelength_nm": 710, "reflectance_percent": 6}, "interband_ε2": {"0.5 eV": 13, "0.75 eV": 3.0, "1 eV": 1.2, "1.25 eV": 0.76, "1.5 eV": 0.65, "2 eV": 1.2, "3 eV": 4.5, "5 eV": 6.6}, "colour_CIELAB": {"L*": 50, "a*": -12, "b*": -10, "C*": 16}, "sunlight_absorbed_by_an_opaque_piece_percent": 55, "daylight_through_a_10_nm_film_percent": 73, "width_of_hyperbolic_range_eV": 0.0, "absorption_of_a_small_sphere_in_water_um2_per_um3": {"400 to 700 nm": 10, "700 to 1350 nm": 27}, "mean_interband_ε2_from_800_to_2500_nm": 2.4}, "ground_state": {"method": "r²SCAN+rVV10", "program": "dft", "energy_above_hull_meV_per_atom": 3, "magnetic_order": "none"}, "notes_on_the_results": {"notes": ["The free electrons' plasma energy is 3.91 eV (4.0 across c and 3.7 along c). With the transitions between bands, the lowest plasmon lies at 1.63 eV, where the mean ε₁ rises through zero and ε₂, with the free electrons' part, is 1.1.", "Up to 8 eV, the mean ε₂ of the transitions between bands has local peaks of 4.9 at 2.7 eV, 8.3 at 4.5 eV and 8.9 at 5.6 eV. It is already over 1 at 0.3 eV, the lowest energy that is looked at, so no onset is given. But it falls under 1 higher up. Counting only energies below 5 eV, it stays there longest from 1.08 eV, and that stretch ends at 1.74 eV. It stays under 1 from the plasmon up to 1.74 eV, which is a clear window of 0.12 eV.", "Between 0.5 and 5 eV, a small sphere of it in water absorbs with its most prominent peak at 1.41 eV, where its cross-section for each volume is 124 μm² per μm³ and ε is −3.4 + 1.1i. The sphere's plasmon needs ε₁ near −3.5 and a small ε₂.", "From 6.74 eV to 6.92 eV, ε₁ is negative for one polarisation and positive for another. But to count as hyperbolic it has to be larger in size than ε₂ in both, and no such range is 0.05 eV wide. Within that stretch it comes nearest at 6.82 eV, where ε is −0.70 + 8.6i across c and 0.74 + 8.3i along c."]}, "run_times": {"this_property": ["r²SCAN+rVV10 single point with independent-particle optics (16 atoms, 5×5×5 k-mesh, 321 bands, k·p interpolation between the k-points): 93 s on 16 vCPUs (AMD EPYC)."]}}